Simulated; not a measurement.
{"material": "amorphous Ca₀.₈Si₀.₂O₁.₂ on monolayer WSe₂", "family": "amorphous insulators on monolayer channels", "design": {"channel": "WSe2", "host": "Ca", "guest": "Si", "share": 0.2, "nitrogen": 0}, "what": "one periodic stack of amorphous Ca₀.₈Si₀.₂O₁.₂ and monolayer WSe₂, with two interfaces", "formula": "Ca48W12H8O76Se24Si12", "method": "A stack is periodic, with one perfect trigonal prismatic sheet of 12 formula units between the two faces of a film of the insulator. The film was melted and quenched alone by the learned potential PET-MAD, with every mass set to 25 u, and four hydrogens on each face, which extra anions balance (two H₂O in an oxide). Restraints kept it within 21 Å, the anions apart, and each hydrogen on an anion near its face. That potential, with D3's dispersion, laid the sheet on the film and set the stack's height. Then r²SCAN+rVV10 relaxed its atoms for up to about eight steps at Γ, and r²SCAN at one other k-point lined up the sheet and the film's middle by the potentials at their atoms. The insulator's edges are medians over 6 cells of the glass alone, which PET-MAD quenched and r²SCAN relaxed. They are from PBE0 with 1/ε∞ of exact exchange, in one snapshot of PET-MAD's zero-point and 300 K vibrations. The sheet is cut from the 2H crystal, as r²SCAN+rVV10 relaxes that. Its edges are the free sheet's in HSE06, each moved as spin–orbit coupling moves r²SCAN's. The code is our DFT code, but for the crystal, the spin–orbit shifts and the glass's ε∞, which are VASP's.", "check_against_measurements": {"summary": "This method failed its check, against 20 barriers for holes by photoemission on MoS₂ and WS₂ of one or more layers. A change of insulator was 1.31 eV off (root mean square), where 0.5 was allowed and predicting no change gives 1.28. The values were 1.0 eV off, and the worst, one each of TiO₂ and ZnO, 2.5 eV. Three changes of channel on silica were 0.95 eV off, against 0.57. Six conduction edges by internal photoemission were from 0.4 eV too low to 1.4 eV too high. These figures are from before hydrogen was tethered to the anions in the melt. The channel's gap, which the barrier for electrons subtracts, is unchecked, as are the density, the permittivity and the bonds.", "properties": {}}, "caveats": ["The barriers rest on the dipoles of the film's faces, which the potential and the assumed amount of hydrogen set, and the standard errors leave that out. The potential feels no long-range field, and nothing keeps a film unpolarised. So a stack's barriers are for the film's middle, between faces whose own can differ by 2 eV. An insulator that is grown on a sheet may meet it quite differently, and its screening of the sheet's gap isn't included.", "A stack has a gap if r²SCAN gives it over 0.3 eV at its one k-point. The others are averaged in, and the mean is unsound if they are the majority.", "By our own rule, a cell is partly crystallised if its cations' strongest Bragg peak is over half a perfect crystal's. Glassy ones have 0.15 to 0.4 of it, and some lie between.", "The hybrid's gaps of these glasses can miss those of real films by about 2 eV either way. Silica's is 9.9 eV against a measured 8.9 (Afanas'ev and Stesmans, 2000).", "The quick quench leaves defects in some films, such as molecules of water, or silicon with under four anions."], "this_stack": {"electron_barrier_ev": 3.305, "hole_barrier_ev": 0.854, "r2scan_gap_at_one_k_point_ev": 1.021}, "mean_of_all_stacks": {"electron_barrier_ev": 2.798, "hole_barrier_ev": 1.356, "percent_with_a_gap": 100.0}, "partly_crystallised": false, "strongest_bragg_peak_of_the_cations": 0.261, "closest_pair_across_without_hydrogen": {"atoms": "Se–O", "angstrom": 3.2}, "hydrogens_on_no_anion": 0, "oxygens_with_two_or_more_hydrogens": 0, "silicons_with_under_four_anions": 0, "quench_ps": 15.0, "structure_from_learned_potential": {"lattice_angstrom": [[11.424, 0.0, 0.0], [-5.712, 9.894, 0.0], [0.0, 0.0, 26.716]], "sites_fractional": [["W", 0.1921, 0.6771, 0.063], ["Se", 0.8594, 0.3449, 0.0011], ["Se", 0.8574, 0.3442, 0.1259], ["W", 0.3581, 0.0125, 0.0619], ["Se", 0.0254, 0.6777, 0.0016], ["Se", 0.0255, 0.6777, 0.1256], ["W", 0.191, 0.1767, 0.0636], ["Se", 0.8595, 0.8452, 0.0009], ["Se", 0.8583, 0.8445, 0.1258], ["W", 0.3585, 0.5114, 0.0635], ["Se", 0.025, 0.1782, 0.0014], ["Se", 0.0254, 0.1777, 0.1261], ["W", 0.5282, 0.8452, 0.0623], ["Se", 0.1918, 0.5105, 0.0013], ["Se", 0.1922, 0.5117, 0.1258], ["W", 0.5251, 0.3447, 0.0627], ["Se", 0.1902, 0.0109, 0.0004], ["Se", 0.1929, 0.011, 0.1256], ["W", 0.6927, 0.6787, 0.063], ["Se", 0.357, 0.3436, 0.0015], ["Se", 0.3588, 0.3446, 0.1255], ["W", 0.8591, 0.0113, 0.0635], ["Se", 0.5256, 0.6771, 0.0006], ["Se", 0.5259, 0.6783, 0.1253], ["W", 0.6925, 0.1782, 0.0629], ["Se", 0.3592, 0.8443, 0.0004], ["Se", 0.3624, 0.8472, 0.1225], ["W", 0.8583, 0.5104, 0.0635], ["Se", 0.5264, 0.1786, 0.9998], ["Se", 0.5242, 0.1781, 0.1239], ["W", 0.0254, 0.8453, 0.0635], ["Se", 0.693, 0.5115, 0.0009], ["Se", 0.6911, 0.511, 0.1252], ["W", 0.0249, 0.3444, 0.0639], ["Se", 0.6941, 0.0125, 0.0005], ["Se", 0.6922, 0.0115, 0.1254], ["Ca", 0.3349, 0.176, 0.4376], ["Ca", 0.169, 0.9097, 0.6978], ["Ca", 0.2482, 0.6416, 0.3501], ["O", 0.5672, 0.6965, 0.4868], ["Ca", 0.1672, 0.1371, 0.3383], ["Ca", 0.0413, 0.6874, 0.4167], ["Ca", 0.7924, 0.3129, 0.4999], ["Si", 0.2787, 0.914, 0.3611], ["O", 0.6822, 0.302, 0.6427], ["O", 0.3938, 0.2997, 0.3649], ["O", 0.8334, 0.4228, 0.8139], ["O", 0.1005, 0.3075, 0.3459], ["Ca", 0.6701, 0.1253, 0.6065], ["Ca", 0.3685, 0.2618, 0.8216], ["Ca", 0.1037, 0.5739, 0.5081], ["O", 0.3402, 0.4465, 0.4782], ["O", 0.377, 0.0466, 0.6567], ["O", 0.5768, 0.9508, 0.8276], ["O", 0.2039, 0.9839, 0.3889], ["Ca", 0.8999, 0.0821, 0.3917], ["Si", 0.6409, 0.5289, 0.7505], ["Ca", 0.0617, 0.6532, 0.262], ["O", 0.5577, 0.9216, 0.5464], ["O", 0.026, 0.4815, 0.3166], ["O", 0.1789, 0.8097, 0.8241], ["O", 0.524, 0.5123, 0.5526], ["O", 0.2736, 0.3983, 0.7949], ["O", 0.5604, 0.9642, 0.6631], ["O", 0.8318, 0.1353, 0.8098], ["O", 0.8966, 0.1979, 0.6236], ["O", 0.4357, 0.6332, 0.3723], ["Ca", 0.2903, 0.3176, 0.7117], ["Ca", 0.9449, 0.017, 0.6051], ["O", 0.6755, 0.9222, 0.4148], ["O", 0.2506, 0.1145, 0.7449], ["Ca", 0.0996, 0.2683, 0.493], ["O", 0.1183, 0.1548, 0.4298], ["O", 0.5942, 0.4986, 0.4574], ["O", 0.894, 0.7715, 0.4172], ["Ca", 0.2995, 0.415, 0.3935], ["Ca", 0.8229, 0.6248, 0.4905], ["O", 0.3185, 0.7122, 0.5248], ["O", 0.5008, 0.3859, 0.7545], ["O", 0.7007, 0.6641, 0.3284], ["O", 0.0517, 0.1681, 0.7349], ["Ca", 0.6647, 0.7209, 0.4055], ["Ca", 0.9193, 0.8255, 0.8259], ["O", 0.4007, 0.3201, 0.6392], ["O", 0.4482, 0.6743, 0.7862], ["O", 0.8832, 0.2008, 0.4583], ["O", 0.0549, 0.4088, 0.881], ["Si", 0.7084, 0.552, 0.2924], ["Ca", 0.8079, 0.3285, 0.2849], ["Ca", 0.3999, 0.7158, 0.4472], ["Si", 0.7231, 0.9724, 0.8068], ["Si", 0.4222, 0.79, 0.57], ["O", 0.6937, 0.4189, 0.3228], ["O", 0.149, 0.7788, 0.3337], ["O", 0.7145, 0.9362, 0.7478], ["Si", 0.0934, 0.0655, 0.7619], ["Ca", 0.8398, 0.1543, 0.7183], ["O", 0.7602, 0.4941, 0.7296], ["O", 0.0888, 0.9507, 0.6252], ["O", 0.2505, 0.5062, 0.2831], ["Ca", 0.6052, 0.3801, 0.5847], ["O", 0.5316, 0.2549, 0.8583], ["O", 0.8726, 0.9163, 0.527], ["Si", 0.3087, 0.5417, 0.7694], ["O", 0.6967, 0.6073, 0.8039], ["O", 0.4062, 0.0099, 0.325], ["O", 0.8612, 0.628, 0.2695], ["O", 0.9319, 0.4036, 0.7219], ["O", 0.6421, 0.6249, 0.7068], ["O", 0.464, 0.7007, 0.6045], ["O", 0.5401, 0.1653, 0.4346], ["O", 0.2539, 0.7973, 0.2294], ["Ca", 0.5756, 0.6879, 0.8481], ["Ca", 0.0546, 0.9437, 0.4738], ["O", 0.5208, 0.5076, 0.8932], ["Si", 0.4048, 0.9214, 0.6598], ["O", 0.8375, 0.5449, 0.566], ["O", 0.025, 0.6871, 0.664], ["Ca", 0.2762, 0.1269, 0.5959], ["O", 0.1933, 0.5839, 0.7816], ["Ca", 0.0522, 0.2615, 0.8227], ["Ca", 0.9335, 0.8085, 0.3342], ["Ca", 0.8608, 0.7518, 0.6855], ["O", 0.0568, 0.7423, 0.4975], ["Ca", 0.3723, 0.8256, 0.7902], ["O", 0.1298, 0.2541, 0.5804], ["O", 0.3395, 0.847, 0.4006], ["Ca", 0.4467, 0.0383, 0.5046], ["O", 0.6075, 0.2075, 0.5436], ["Ca", 0.9527, 0.3676, 0.3962], ["O", 0.2706, 0.0729, 0.5135], ["O", 0.2632, 0.1278, 0.2638], ["Ca", 0.6616, 0.1813, 0.8333], ["O", 0.6086, 0.199, 0.2424], ["Ca", 0.0444, 0.5774, 0.8417], ["Si", 0.8053, 0.3884, 0.7544], ["O", 0.0939, 0.0793, 0.8228], ["Ca", 0.1484, 0.5898, 0.6969], ["Ca", 0.4709, 0.2739, 0.2894], ["Ca", 0.5844, 0.0404, 0.3815], ["Ca", 0.6327, 0.3754, 0.4032], ["Ca", 0.062, 0.7698, 0.5849], ["Si", 0.0958, 0.389, 0.2958], ["O", 0.1158, 0.4548, 0.628], ["Ca", 0.6902, 0.4677, 0.868], ["O", 0.574, 0.4937, 0.2577], ["Ca", 0.8335, 0.0663, 0.2757], ["O", 0.9871, 0.2893, 0.255], ["O", 0.1542, 0.5495, 0.4263], ["Ca", 0.7378, 0.9817, 0.4915], ["Ca", 0.345, 0.4708, 0.61], ["Ca", 0.4931, 0.6264, 0.2906], ["O", 0.7849, 0.1728, 0.3399], ["O", 0.6822, 0.2325, 0.7496], ["O", 0.3155, 0.5281, 0.7079], ["O", 0.8569, 0.4744, 0.4396], ["O", 0.9909, 0.3629, 0.5434], ["O", 0.3188, 0.824, 0.7064], ["Si", 0.4995, 0.5316, 0.4941], ["O", 0.594, 0.8753, 0.2579], ["Si", 0.0323, 0.3175, 0.5961], ["Ca", 0.8876, 0.4659, 0.6403], ["Ca", 0.5816, 0.7796, 0.6916], ["Ca", 0.4519, 0.9733, 0.2485], ["O", 0.9988, 0.905, 0.7461], ["O", 0.3365, 0.8411, 0.6055], ["O", 0.9434, 0.999, 0.3213], ["Ca", 0.6681, 0.7478, 0.5701], ["O", 0.7668, 0.8835, 0.8418], ["O", 0.7689, 0.8447, 0.6389], ["O", 0.9079, 0.6619, 0.8818], ["Ca", 0.5227, 0.2414, 0.6977], ["H", 0.6, 0.853, 0.2234], ["H", 0.6139, 0.2281, 0.2081], ["H", 0.2575, 0.7721, 0.1953], ["H", 0.2166, 0.1051, 0.2324], ["H", 0.4681, 0.4598, 0.922], ["H", 0.9402, 0.694, 0.915], ["H", 0.063, 0.3976, 0.9161], ["H", 0.1924, 0.8828, 0.8456]]}, "structure_after_r2scan": {"lattice_angstrom": [[11.424, 0.0, 0.0], [-5.712, 9.894, 0.0], [0.0, 0.0, 26.716]], "sites_fractional": [["W", 0.212, 0.7223, 0.0625], ["Se", 0.8775, 0.3893, 0.9993], ["Se", 0.8768, 0.3886, 0.1244], ["W", 0.3771, 0.0563, 0.0611], ["Se", 0.0455, 0.7229, 0.0006], ["Se", 0.0438, 0.7219, 0.1246], ["W", 0.2102, 0.222, 0.0616], ["Se", 0.8778, 0.8889, 0.9992], ["Se", 0.877, 0.889, 0.1245], ["W", 0.377, 0.5557, 0.062], ["Se", 0.0439, 0.2225, 0.9991], ["Se", 0.0443, 0.2221, 0.1245], ["W", 0.5452, 0.8899, 0.0614], ["Se", 0.2111, 0.5562, 0.9995], ["Se", 0.2107, 0.5546, 0.1247], ["W", 0.5444, 0.3902, 0.0612], ["Se", 0.2097, 0.0552, 0.9989], ["Se", 0.2112, 0.0563, 0.1243], ["W", 0.7111, 0.7219, 0.0617], ["Se", 0.3763, 0.389, 0.9993], ["Se", 0.3775, 0.3886, 0.1243], ["W", 0.8777, 0.0559, 0.0617], ["Se", 0.5441, 0.722, 0.9992], ["Se", 0.5445, 0.7227, 0.1241], ["W", 0.7105, 0.2222, 0.0614], ["Se", 0.3774, 0.8887, 0.9991], ["Se", 0.38, 0.8919, 0.1238], ["W", 0.8764, 0.5554, 0.062], ["Se", 0.5441, 0.2228, 0.9984], ["Se", 0.5435, 0.2236, 0.1229], ["W", 0.0441, 0.8896, 0.0622], ["Se", 0.7113, 0.556, 0.9988], ["Se", 0.7102, 0.5553, 0.1246], ["W", 0.0443, 0.389, 0.062], ["Se", 0.7114, 0.056, 0.9988], ["Se", 0.7113, 0.0562, 0.1242], ["Ca", 0.3338, 0.1778, 0.444], ["Ca", 0.1695, 0.9128, 0.6967], ["Ca", 0.2333, 0.6164, 0.3501], ["O", 0.568, 0.6729, 0.4843], ["Ca", 0.1626, 0.1071, 0.3415], ["Ca", 0.034, 0.6509, 0.4259], ["Ca", 0.7486, 0.266, 0.4895], ["Si", 0.2626, 0.8826, 0.3706], ["O", 0.668, 0.3023, 0.6449], ["O", 0.3872, 0.2802, 0.3631], ["O", 0.8432, 0.4157, 0.8151], ["O", 0.0782, 0.273, 0.3426], ["Ca", 0.6723, 0.1356, 0.609], ["Ca", 0.3888, 0.2846, 0.8263], ["Ca", 0.0893, 0.5664, 0.5355], ["O", 0.3336, 0.4335, 0.4706], ["O", 0.3714, 0.0407, 0.6531], ["O", 0.5903, 0.941, 0.8193], ["O", 0.2037, 0.9705, 0.3958], ["Ca", 0.8982, 0.0629, 0.3921], ["Si", 0.6586, 0.5361, 0.7467], ["Ca", 0.0532, 0.6415, 0.2652], ["O", 0.5439, 0.8976, 0.5389], ["O", 0.0144, 0.4571, 0.3122], ["O", 0.2013, 0.8112, 0.8331], ["O", 0.487, 0.4845, 0.5528], ["O", 0.2874, 0.4155, 0.7927], ["O", 0.5599, 0.9681, 0.6653], ["O", 0.8462, 0.1339, 0.8109], ["O", 0.8963, 0.1995, 0.6291], ["O", 0.4221, 0.6141, 0.3702], ["Ca", 0.2991, 0.3171, 0.713], ["Ca", 0.9372, 0.027, 0.5984], ["O", 0.6808, 0.9011, 0.411], ["O", 0.2788, 0.1244, 0.7507], ["Ca", 0.0863, 0.2805, 0.486], ["O", 0.1159, 0.1466, 0.4302], ["O", 0.5766, 0.4564, 0.4624], ["O", 0.8832, 0.7477, 0.4196], ["Ca", 0.2801, 0.39, 0.3874], ["Ca", 0.804, 0.6115, 0.4904], ["O", 0.3115, 0.6598, 0.5339], ["O", 0.5155, 0.3976, 0.7546], ["O", 0.6881, 0.6405, 0.3258], ["O", 0.0722, 0.1693, 0.7421], ["Ca", 0.6448, 0.6964, 0.4014], ["Ca", 0.9297, 0.822, 0.8318], ["O", 0.387, 0.3139, 0.6394], ["O", 0.4559, 0.6807, 0.7689], ["O", 0.8668, 0.1749, 0.4545], ["O", 0.0832, 0.4244, 0.8828], ["Si", 0.6984, 0.5347, 0.2872], ["Ca", 0.7926, 0.3017, 0.2807], ["Ca", 0.3632, 0.6613, 0.4524], ["Si", 0.7444, 0.9707, 0.8052], ["Si", 0.4259, 0.771, 0.571], ["O", 0.6819, 0.3995, 0.3166], ["O", 0.1306, 0.756, 0.3394], ["O", 0.7545, 0.9309, 0.747], ["Si", 0.1253, 0.078, 0.7714], ["Ca", 0.8651, 0.1589, 0.7178], ["O", 0.7688, 0.4866, 0.7313], ["O", 0.0765, 0.9724, 0.6331], ["O", 0.2397, 0.4724, 0.2832], ["Ca", 0.5783, 0.3648, 0.5859], ["O", 0.5481, 0.2569, 0.8603], ["O", 0.8733, 0.8736, 0.5313], ["Si", 0.3083, 0.5458, 0.7609], ["O", 0.7185, 0.6212, 0.7992], ["O", 0.3945, 0.961, 0.3346], ["O", 0.851, 0.6131, 0.2643], ["O", 0.9376, 0.3998, 0.7216], ["O", 0.6641, 0.631, 0.7013], ["O", 0.4779, 0.6981, 0.6098], ["O", 0.5429, 0.1508, 0.4372], ["O", 0.2535, 0.756, 0.2295], ["Ca", 0.5774, 0.688, 0.8343], ["Ca", 0.0539, 0.9267, 0.4722], ["O", 0.518, 0.5016, 0.8801], ["Si", 0.403, 0.9175, 0.657], ["O", 0.7915, 0.5773, 0.5776], ["O", 0.019, 0.7061, 0.6645], ["Ca", 0.269, 0.1208, 0.5968], ["O", 0.2003, 0.5937, 0.7774], ["Ca", 0.0698, 0.2728, 0.8232], ["Ca", 0.92, 0.7791, 0.338], ["Ca", 0.8712, 0.8199, 0.697], ["O", 0.0365, 0.7139, 0.5055], ["Ca", 0.3761, 0.827, 0.7856], ["O", 0.1149, 0.2698, 0.5745], ["O", 0.2991, 0.8006, 0.4124], ["Ca", 0.4312, 0.0158, 0.5083], ["O", 0.5844, 0.1931, 0.5465], ["Ca", 0.9312, 0.3417, 0.3928], ["O", 0.2564, 0.0539, 0.5152], ["O", 0.2614, 0.0799, 0.2665], ["Ca", 0.6681, 0.1715, 0.8328], ["O", 0.5851, 0.1716, 0.2417], ["Ca", 0.0574, 0.5802, 0.8399], ["Si", 0.8122, 0.3803, 0.7557], ["O", 0.1347, 0.1099, 0.8313], ["Ca", 0.1367, 0.5915, 0.6913], ["Ca", 0.4599, 0.2647, 0.2857], ["Ca", 0.5846, 0.0197, 0.3849], ["Ca", 0.621, 0.3579, 0.3989], ["Ca", 0.9989, 0.7809, 0.5855], ["Si", 0.0808, 0.36, 0.2931], ["O", 0.0908, 0.472, 0.6163], ["Ca", 0.7026, 0.4711, 0.8628], ["O", 0.5644, 0.4802, 0.2521], ["Ca", 0.8242, 0.0396, 0.2789], ["O", 0.9724, 0.2614, 0.2513], ["O", 0.1375, 0.5035, 0.4247], ["Ca", 0.7195, 0.9188, 0.4913], ["Ca", 0.3246, 0.4652, 0.6095], ["Ca", 0.4811, 0.6106, 0.2885], ["O", 0.7714, 0.1526, 0.3378], ["O", 0.688, 0.2253, 0.7507], ["O", 0.2904, 0.5101, 0.7006], ["O", 0.836, 0.449, 0.4361], ["O", 0.9381, 0.3376, 0.5425], ["O", 0.3133, 0.8208, 0.7033], ["Si", 0.4867, 0.5071, 0.4934], ["O", 0.5837, 0.8581, 0.258], ["Si", 0.0081, 0.319, 0.5934], ["Ca", 0.8504, 0.4958, 0.6495], ["Ca", 0.5829, 0.7841, 0.6906], ["Ca", 0.4287, 0.9495, 0.2554], ["O", 0.0302, 0.9165, 0.7593], ["O", 0.3454, 0.8347, 0.6031], ["O", 0.9409, 0.9736, 0.322], ["Ca", 0.6752, 0.7021, 0.5824], ["O", 0.7769, 0.8807, 0.8443], ["O", 0.7702, 0.8646, 0.6379], ["O", 0.9155, 0.6516, 0.8838], ["Ca", 0.5161, 0.2266, 0.7029], ["H", 0.5896, 0.8388, 0.2232], ["H", 0.5859, 0.2009, 0.2078], ["H", 0.2662, 0.7089, 0.2021], ["H", 0.202, 0.0612, 0.2385], ["H", 0.4684, 0.4738, 0.9109], ["H", 0.9587, 0.6858, 0.9156], ["H", 0.036, 0.3878, 0.9137], ["H", 0.2212, 0.8913, 0.8516]]}, "definitions": "The barrier for holes is the channel's valence edge less the insulator's, and that for electrons is the insulator's conduction edge less the channel's. By our own rule, the glass's valence edge passes over one filled level for every 20 anions, which in oxides usually puts it 0.2 to 0.7 eV under the highest, and with nitrogen can put it further. Its conduction edge passes over up to as many empty levels that are spread over fewer than ten atoms.", "run_times": ["r²SCAN and HSE06 on the channel in our DFT code, 2 runs (3 to 12 atoms): 24 to 45 s each on 16 vCPUs (AMD EPYC, Intel Xeon).", "melt, quench and vibrations of the glass with PET-MAD, 6 runs (110 atoms): 2,308 to 2,383 s each on 4 vCPUs (AMD EPYC).", "r²SCAN relaxation of the glass in our DFT code, 6 runs (110 atoms): 135 to 1,179 s each on 16 vCPUs (AMD EPYC, Intel Xeon).", "levels of the glass in our DFT code, once with HSE06 and twice with dielectric-dependent PBE0, 6 runs (110 atoms): 240 to 661 s each on 16 vCPUs (AMD EPYC).", "melt and quench of the film with PET-MAD, 16 runs (144 atoms): 2,120 to 3,485 s each on 4 vCPUs (AMD EPYC).", "relaxation of the sheet on the film with PET-MAD and D3, 16 runs (180 atoms): 430 to 1,348 s each on 4 vCPUs (AMD EPYC).", "r²SCAN+rVV10 relaxation of the stack in our DFT code, 16 runs (180 atoms): 93 to 253 s each on 16 vCPUs (AMD EPYC, Intel Xeon)."]}